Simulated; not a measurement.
{"formula": "Ca2Pt4Ge3P", "space_group": "P-4m2", "property": "electric field gradients and quadrupole couplings", "method": {"name": "r²SCAN", "program": "dft", "known_error": "In our tests on 74 crystals, 83 quadrupole couplings of various elements lay typically 10% from the measured ones, and within 25% four times in five, though small ones can be far off."}, "notes": ["The gradients are for atoms at rest. Vzz is the tensor's principal value of largest size. A coupling is the size of eQVzz/h, for the isotope's tabulated quadrupole moment Q (Stone, IAEA, INDC(NDS)-0833, 2021). A site's number counts its element's sites in the structure's order.", "Spin–orbit coupling is left out, which can move the gradients at and beside Pt. In our tests it moved some heavy elements' by next to nothing, and Bi's in Bi₂Se₃ by over half."], "caution": "Some of these results are doubtful; see the notes after them.", "structure": {"cell": {"a": 4.369, "c": 9.733}, "sites": [["Ca", "2g", 0, 0.5, 0.2583], ["Pt", "1a", 0, 0, 0], ["Pt", "1b", 0.5, 0.5, 0], ["Pt", "2g", 0, 0.5, 0.6162], ["Ge", "1c", 0.5, 0.5, 0.5], ["Ge", "2g", 0, 0.5, 0.8712], ["P", "1d", 0, 0, 0.5]], "relaxed_in": "r²SCAN", "starting_structure": "a calculated one from the Alexandria database"}, "values": {"sites": {"Ca": {"Vzz_1e21_V_per_m2": -0.38, "asymmetry": 0.13, "Vzz_axis": "at right angles to c", "isotope": "43Ca", "quadrupole_coupling_size_MHz": 0.374, "highest_NQR_line_MHz": 0.08}, "Pt1": {"Vzz_1e21_V_per_m2": null}, "Pt2": {"Vzz_1e21_V_per_m2": null}, "Pt3": {"Vzz_1e21_V_per_m2": null}, "Ge1": {"Vzz_1e21_V_per_m2": -9.38, "asymmetry": 0.0, "isotope": "73Ge", "quadrupole_coupling_size_MHz": 44.4, "highest_NQR_line_MHz": 7.41}, "Ge2": {"Vzz_1e21_V_per_m2": -1.78, "asymmetry": 0.01, "isotope": "73Ge", "quadrupole_coupling_size_MHz": 8.44, "highest_NQR_line_MHz": 1.41}, "P": {"Vzz_1e21_V_per_m2": -3.34, "asymmetry": 0.0}}}, "ground_state": {"method": "r²SCAN", "program": "dft", "energy_above_hull_meV_per_atom": 70, "magnetic_order": "none"}, "notes_on_the_results": {"notes": ["In 10²¹ V/m², Vzz comes out as +7.53 (asymmetry 0.00) at Pt1, +8.19 (asymmetry 0.00) at Pt2 and +2.68 (asymmetry 0.81) at Pt3. That isn't given as a value, since it's what is left of large parts that cancel, on which our codes have disagreed.", "Among the atoms of Ca, Vzz lies along 2 different directions.", "At Ge1, Ge2 and P, a coarser mesh of k-points may change the gradient by up to a quarter, or by 0.04 × 10²¹ V/m² where it is small.", "Where the asymmetry is near 1, Vzz's sign and axis say little."]}, "run_times": {"this_property": ["r²SCAN single point with electric field gradients (10 atoms, 2,028 k-points): 24 s on 16 vCPUs (AMD EPYC).", "r²SCAN single point with electric field gradients (10 atoms, 1,024 k-points): 45 s on 4 vCPUs (AMD EPYC).", "Together these used 9.4 vCPU-minutes."]}}